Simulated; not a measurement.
{"formula": "Mn2CoRu", "space_group": "P4/mmm", "property": "magnetic ground state among collinear orders", "method": {"name": "r²SCAN", "program": "dft", "known_error": "On metals of V to Ni other than oxides and halides in our tests, it told rightly whether a magnet has a net moment or is an antiferromagnet in 82 of 96, made strong magnets' net moments 14% too large on average, and gave moments to 13 of 22 that have no magnetic order. Its competing phases and elements may have used any of our builds. Put on one zero, their energies agreed within 0.13 meV per atom in nine of ten, but about one magnetic run in fifty ended in another state."}, "notes": ["The moments are spins alone, and a site's is that within a sphere whose radius is about 0.4 of its atom's shortest bond.", "The polarisation is averaged over about 0.1 eV.", "Moments that are too large can reverse the polarisation's sign, as they do in iron.", "r²SCAN puts the magnetic metals Cr, Fe and Co too low in energy beside many of their compounds, so one that has been made can seem unstable, most of all where that element is among its competing phases.", "In our tests r²SCAN made most magnetic metals' net moments too large, a few by over half. A weak moment can be several times too large, and even a large one may not be real.", "r²SCAN's large moments on Mn made several metals' volumes over 5% too large in our tests."], "caution": "Some of these results are doubtful; see the notes after them.", "values": {"magnetic_order": "ferrimagnetic", "kind_of_order_is_decided_in_this_method": true, "net_moment_μB_per_formula_unit": 7.28, "magnetisation_T": 1.69, "site_moments_μB": {"Mn": 3.21, "Co": 1.54, "Ru": -0.54}, "spin_polarisation_at_fermi_level_percent": 59, "list_of_orders": [{"order": "parallel spins on Mn and Co with Ru opposed", "energy_meV_per_magnetic_atom": 0}, {"order": "spins opposed in none of the Co–Mn pairs at 2.48 Å, none of the Mn–Mn pairs at 2.89 Å and all at 3.19 Å", "energy_meV_per_magnetic_atom": 77}, {"order": "spins opposed in half of the Co–Mn pairs at 2.48 Å, all of the Mn–Mn pairs at 2.89 Å and none at 3.19 Å", "energy_meV_per_magnetic_atom": 145}]}, "structure": {"cell": {"a": 2.89, "c": 6.001}, "sites": [["Mn", "2g", 0, 0, 0.2341], ["Co", "1c", 0.5, 0.5, 0], ["Ru", "1d", 0.5, 0.5, 0.5]], "relaxed_in": "r²SCAN", "starting_structure": "a calculated one from the Alexandria database"}, "ground_state": {"method": "r²SCAN", "program": "dft", "energy_above_hull_meV_per_atom": 34}, "notes_on_the_results": {"notes": ["By their coarse meshes of k-points, the list's energies can be several meV off.", "This is the lowest state found from 15 collinear starts. The list's distances and energies, per Mn or Co atom, are from rougher runs with fewer k-points, on the structure relaxed from parallel spins. With the two compared states relaxed and with the full k-points, the best other state whose large spins aren't parallel lies 75 meV per Mn or Co atom higher. The list leaves out further states, from +151 up."]}}